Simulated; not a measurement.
{"formula": "Ba2CaUO6", "space_group": "C2/m", "property": "point defect", "of": {"defect": "O vacancy", "site": ["O", "8j", 0.0413, 0.2621, 0.3063]}, "method": {"name": "r²SCAN supercell at one k-point, searched from several starting structures in PBEsol, corrected for its size, and set against HSE06's band edges", "program": "VASP 6.6.1, with our DFT code for the band edges and the permittivity, and pydefect 0.10.1 for the correction", "known_error": "Seven anion vacancies' levels were 0.6 eV from measured ones on average; formation energies were 0.5 eV off for Schottky and Frenkel pairs, nearly all in halides, and a like calculation of neutral oxygen vacancies was 0.8 eV off."}, "notes": ["The remaining notes are on the crystal's structure and ground state.", "Where empty 5f levels set the gap, that in r²SCAN can be far narrower than a hybrid functional's, and we haven't tested it against measurement.", "With spin–orbit coupling a gap in r²SCAN is usually too narrow, so it needn't be nearer the real one than the gap without."], "caution": "Some of these results are doubtful; see the notes after them.", "structure": {"cell": {"a": 10.617, "b": 6.117, "c": 6.193, "beta": 125.52}, "sites": [["Ba", "4i", 0.2502, 0, 0.7431], ["Ca", "2a", 0, 0, 0], ["U", "2d", 0, 0.5, 0.5], ["O", "4i", 0.2652, 0, 0.1902], ["O", "8j", 0.0413, 0.2621, 0.3063]], "relaxed_in": "r²SCAN", "starting_structure": "a calculated one from the Alexandria database"}, "values": {"host_band_gap_eV": 4.11, "stable_charges": [2, 1, 0], "further_charges_may_be_stable": true, "transition_levels": [{"charges": "+2/+1", "above_valence_band_eV": 2.35, "below_conduction_band_eV": 1.76}, {"charges": "+1/0", "above_valence_band_eV": null, "below_conduction_band_eV": null}], "formation_energy_with_fermi_level_at_valence_band_top_eV": {"+2": -4.45, "+1": -2.09, "0": null}, "formation_energy_with_fermi_level_in_mid_gap_eV": -0.33, "growth_for_these_energies": {"favours_the_defect": "most", "chemical_potentials_from_elements_at_0_K_eV": {"O": -4.22}, "in_equilibrium_with": ["solid CaO from the Materials Project", "solid BaO from the Materials Project", "solid Ba₃CaU₂O₉ from Alexandria"]}, "opposite_growth": {"chemical_potentials_from_elements_at_0_K_eV": {"O": -1.1}, "in_equilibrium_with": ["O₂ gas at 1000 K and 1 bar"], "adds_to_formation_energy_eV": 3.12}, "unpaired_electrons": {"+2": 0, "+1": 1}, "capture_of_a_carrier": {"charge_before": 1, "captures": "hole", "zero_phonon_line_eV": 2.35, "relaxation_energy_eV": 0.76, "mean_phonon_energy_meV": 66, "huang_rhys_factor": 11.5, "classical_barrier_to_nonradiative_capture_eV": 0.84, "emission_peak_if_radiative_eV": 1.6, "emission_width_at_300_K_eV": 0.57}}, "ground_state": {"method": "r²SCAN", "program": "our DFT code", "energy_above_hull_meV_per_atom": 0, "magnetic_order": "none"}, "notes_on_the_results": {"notes": ["Charges from +2 to 0 were calculated, in a supercell of 60 atoms whose images lie 10.6 Å apart. There, at one mean-value k-point, away from Γ, VASP relaxed eight defect structures with PBEsol, and then, with r²SCAN, the best at each charge that the defect held. A relaxation stops, often at its first step in the second functional, once it is predicted to gain under 4 meV more in the first or 8 meV in the second, and that gain is counted. One that runs out of steps may have up to 50 meV left. The size correction (after Kumagai and Oba) uses a static permittivity of 14.0 to 19.5 by axis. Of two sites it is on the one that is lowest at a charge of +2, by 0.04 eV in PBEsol. Its other charges were started only there, and on another site its levels may differ.", "Aligned by the mean electrostatic potential, HSE06's valence-band top lies 0.77 eV below r²SCAN's, and its conduction-band bottom 0.90 eV above r²SCAN's, whose gap is 2.44 eV with the supercell's settings. These values leave out spin–orbit coupling, which narrows the ground state's gap by 0.29 eV. Unless it is said below, a deep level stays put while those edges move, so its depth changes by that edge's shift.", "The level (+1/0) isn't given: a further electron may well be held like the one before it, but this method can't show how deeply. It isn't known whether the defect can turn negative.", "At a charge of +2, its nearest U (at first 2.09 Å away) moves about 0.05 Å inwards, and its nearest Ca (at first 2.32 Å away) moves about 0.1 Å outwards. At a charge of +1, with one unpaired electron and 79% of the atoms' spin on one U, its nearest U (at first 2.09 Å away) moves by under 0.05 Å on average, and its nearest Ca (at first 2.32 Å away) moves about 0.05 Å outwards.", "At a charge of +1 the defect can capture a hole from the valence-band top, which frees 2.35 eV. The atoms then move, by 3.2 amu^½ Å in mass-weighted distance, and give 0.76 eV to phonons, so the emission peaks at 1.60 eV. Of that relaxation, 0.32 eV is the correction for the cell's size, mostly for the ions' polarisation beyond it. The motion and its forces are only those within the cell. By the forces that set off that motion, the phonons' mean energy is 66 meV, and so the Huang–Rhys factor is 12. That makes the band 0.52 eV wide at half its height in the cold, and 0.57 eV at 300 K. The two states' parabolas cross 0.84 eV up, which is the classical barrier to capture without light. Any error in HSE06's gap passes into these energies. Stiff modes rule the phonons' mean energy, so the Huang–Rhys factor is a lower bound. The hole is taken from its band's edge, though by this method it first traps itself in this crystal, by 0.39 eV, which would lower the zero-phonon line by as much. In our tests in GaN, this method's emission peaks were 0.15 to 0.9 eV too low.", "Much of the conduction-band bottom lies on U, whose 5f levels r²SCAN misplaces, so the defect's levels are less sure than usual.", "These further numbers aren't settled. By r²SCAN's own states, at +2, +1 and 0, (+1/0) lies 1.27 eV inside the conduction band. A carrier in a wide orbital is counted from its band edge there, and moves with it from r²SCAN to HSE06. The energy of so spread an electron depends on the cell. At its one k-point, the perfect crystal's lowest empty level lies 0.04 eV above the conduction-band bottom.", "These numbers aren't settled, and are only for information. With the Fermi level at the valence-band top, the formation energy came out at 1.87 eV or less at a charge of 0. A bound isn't a run's energy, but that of the next charge with a weakly bound carrier added.", "O₂ is taken as no richer than at 1000 K and 1 bar, and all else is at 0 K. With the Fermi level less than 2.22 eV above the valence-band top its energy is below zero, so it would form until it had pushed the Fermi level back.", "HSE06 often makes so wide a gap too narrow, by a few tenths of an eV or, in the widest, by over 2 eV, so levels may lie further from one edge or both than is given, and one just inside the true gap may be missed. The edges' error also passes into the formation energies of charged states, and of those with a shallow or localised carrier.", "Another form of this crystal is 1 meV per atom lower, so this one may be unstable to a distortion that this supercell can't hold."]}, "run_times": {"this_property": ["Our DFT code, r²SCAN single point (10 atoms, 60 k-points): 7 s on 4 vCPUs (Intel Xeon).", "Our DFT code, HSE06 single point with band energies (10 atoms, 60 k-points, bands at 7 k-points): 62 s on 16 vCPUs (Intel Xeon).", "Our DFT code, r²SCAN single point with band energies (10 atoms, 5×5×5 k-mesh, bands at 4 k-points): 13 s on 4 vCPUs (Intel Xeon).", "Our DFT code, r²SCAN DFPT Γ-point phonons, permittivity and Born charges with their ground state (10 atoms, 108 k-points, 288-point k-mesh for the field's response in a reduced basis, 768-point k-mesh for the sum of the electric susceptibility): 11 min on 16 vCPUs (Intel Xeon).", "pydefect, finite-size charge corrections, 9 runs: 2 to 3 s each on 4 vCPUs (AMD EPYC), summing to 23 s.", "Its runs, timed or not, include those on the perfect crystal, and any on an element, but not those behind its hull of competing phases."]}}